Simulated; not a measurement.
{"property": "migration barrier of a dopant or an impurity", "host": "SiO2", "host_structure": "α-quartz", "guest": "Fe", "defect": "interstitial Fe", "charge": 2, "unpaired_electrons": 4, "choice_of_charge": "A rough first look in r²SCAN tried the charges +3, +2, +1 and 0. This one was taken as the lowest of those over part of the gap. It needn't be the stable one at a given Fermi level.", "definition": "The highest point of the lowest path that was found on which the guest can travel without end in at least one direction, counted from the defect's lowest form (a form is a relaxed local minimum), at a fixed charge and spin. As for diffusion in equilibrium, the path needn't pass through that form, though a guest that starts there has to get out of it first. The guest may take a host atom's site while that atom stays beside it (within 3.3 Å for the lowest form, unless the path has a lower one, and about 4.7 Å on the way, or 0.3 Å more in the larger cell). It leaves out the energy to form the defect, and any trapping at others.", "method": "Plane-wave PAW DFT in our DFT code, on the host's r²SCAN lattice, with the supercell fixed and all atoms free. Forms were relaxed from many starts and joined by climbing-image elastic bands, in r²SCAN at 420 eV, in 72 sites with one mean-value k-point. The search then went on from its low forms and hops in 243 sites with the Γ point. In all it took 80 relaxations and 34 bands in r²SCAN. r²SCAN's barrier is from single points on the deciding structures, at 520 eV with one mean-value k-point. HSE06's adds to each of those the change from r²SCAN to HSE06 in the 72-site cell, where both relaxed the forms and the bands. HSE06 had no search of its own. The number of unpaired electrons was held, and a path on which it changes could be lower. A charged cell has a uniform background, and no correction, which would nearly cancel in a barrier. There is no zero-point, thermal, spin–orbit or added dispersion term.", "known_errors": "Against measured barriers of interstitials, r²SCAN missed 13 in covalent semiconductors, mostly silicon, by 0.11 eV on average (at worst 0.75 too low); 5 of H, Li and He in TiO₂, SnO₂ and In₂O₃ by 0.42 eV on average (at worst 1.15 too low); and 10 loosely measured ones, most in nitrides, by 0.43 eV on average (at worst 1.15 too low). HSE06 did about as well. None was of a halogen or in HfO₂, ZrO₂ or Al₂O₃, and a measured barrier can include trapping or be along a harder direction. The search can miss a lower form or path. A second one, with other random starts and twice the effort, moved 3 of 97 barriers by over 0.1 eV. VASP, on the same structures, came within 0.02 eV of 18 r²SCAN barriers of closed-shell defects in hosts with a gap, on average, and 0.11 at worst.", "migration_barrier_eV": {"r2SCAN": 0.09, "HSE06": 0.09}, "r2SCAN_barrier_is_for_travel": "along [0 0 1]", "directions": {"about": "These are r²SCAN's as relaxed, and those by extent count from form A. Directions and planes are in the conventional cell, and stand for their equivalents, which together may span more dimensions than one path does. All but the lowest had a lighter search, and so are upper bounds.", "r2SCAN_barriers_by_extent_of_travel_eV": {"along [0 0 1]": 0.08, "in all three dimensions": 1.35}}, "path": {"about": "Structures and energies here are r²SCAN's as relaxed, before the final single points, and energies count from form A. A letter stands for all of a form's copies by symmetry, and a hop may be taken either way. Up to five of the lowest forms are listed, with those on the path. Other atoms than those named may lie well off their sites.", "forms": {"A": {"r2SCAN_energy_eV": 0.0, "is": "Fe between the sites. Nearest to the guest are 2 O at 1.98 Å and 4 O at 2.28 to 2.36 Å."}, "B": {"r2SCAN_energy_eV": 0.25, "is": "Fe between the sites. Nearest to the guest are 6 O at 2.07 to 2.24 Å."}}, "hops": [{"hop": 1, "between": ["A", "A"], "largest_moves": "Fe by 1.8 Å", "r2SCAN_energies_along_it_eV": [0.0, 0.05, 0.08, 0.05, 0.0], "is_the_highest": true, "its_moments_or_occupations_change_on_the_way": true}], "a_sequence_of_hops_that_repeats": [1], "at_the_highest_saddle": "Nearest to the guest are 4 O at 2.02 Å."}, "r2SCAN_as_relaxed_by_sites_in_the_supercell_eV": {"72": 0.07, "243": 0.09, "72, for the larger cell's form and saddle": 0.07}, "structures": {"about": "The cells are the host's r²SCAN ones. The atoms are those within 4.5 Å of the guest, in Å from it, as r²SCAN relaxed them. The saddle needn't lie beside the lowest form.", "space_group": "P3_221 (154)", "conventional_cell_ang": [[4.921, 0.0, 0.0], [-2.46, 4.262, 0.0], [0.0, 0.0, 5.416]], "supercell_ang": [[-7.381, 12.785, 0.0], [-7.381, -12.785, 0.0], [0.0, 8.523, 16.249]], "lowest_form": ["Fe 0.00 0.00 0.00", "O 0.19 -1.96 -0.25", "O 0.19 1.95 0.29", "O -1.59 -0.70 -1.47", "O -1.59 0.69 1.51", "O 1.22 0.96 -1.74", "O 1.22 -0.97 1.78", "Si -1.30 -2.25 -0.97", "Si -1.29 2.24 1.01", "Si 1.32 2.38 -0.89", "Si 1.31 -2.38 0.93", "Si 2.21 -0.05 -2.63", "Si 2.21 0.04 2.67", "O -2.27 2.66 -0.17", "O -2.27 -2.67 0.21", "O 3.19 -0.66 -1.51", "O 3.19 0.66 1.55", "O 1.26 -1.18 -3.26", "Si -2.59 -0.04 -2.65", "O 1.26 1.17 3.30", "Si -2.59 0.03 2.68", "O 2.73 -2.57 0.25", "O 2.74 2.57 -0.22", "O -1.19 -3.25 -2.18", "O -1.18 3.24 2.21", "O 0.82 3.66 -1.67", "O -3.47 1.08 -1.92", "O 0.82 -3.66 1.70", "O -3.47 -1.09 1.95", "O -1.65 0.59 -3.78", "O -1.65 -0.60 3.82", "Si 3.76 -2.05 -0.91", "Si 3.76 2.05 0.95", "Si -3.70 2.28 -0.86", "Si -3.70 -2.29 0.90"], "highest_saddle": ["Fe 0.00 0.00 0.00", "O -1.59 -0.66 1.05", "O -1.59 0.66 -1.05", "O 1.59 -1.04 -0.67", "O 1.59 1.04 0.67", "Si 2.71 0.00 0.00", "Si -2.73 0.00 0.00", "O 0.37 -1.70 2.38", "O 0.37 1.70 -2.38", "Si -1.11 -2.07 1.84", "Si -1.11 2.07 -1.84", "Si 1.45 2.27 1.82", "Si 1.45 -2.27 -1.82", "O 0.37 1.68 2.86", "O 0.37 -1.68 -2.86", "O -1.03 -3.16 0.66", "O -1.03 3.16 -0.66", "O 3.54 -0.65 1.17", "O 3.54 0.65 -1.17", "O -3.57 -1.13 -0.70", "O -3.57 1.13 0.70", "O 0.92 -3.56 -1.06", "O 0.92 3.56 1.06", "O -2.05 2.46 2.40", "O -2.05 -2.46 -2.40", "Si -1.06 1.98 3.59", "Si -1.06 -1.98 -3.59", "Si -0.05 -4.28 0.03", "Si -0.05 4.28 -0.03", "O -2.10 -2.46 3.01", "O -2.10 2.46 -3.01", "Si 1.37 -2.23 3.58", "Si 1.37 2.23 -3.58"]}, "warnings_in_any_run_including_those_set_aside": {"cutoff_below_recommended": "The cutoff of 420 eV is below the recommended 500 eV.", "changed_orbitals": "An atom's p, d or f electrons moved to other orbitals or atoms between two SCF runs.", "changed_spin": "The magnetic moment of an atom or the cell changed by 0.2 Bohr magnetons between two SCF runs.", "neb_electronic_states": "The barrier may be based on energies from two different electronic states.", "neb_end_point": "The first end point is at least 0.163 eV higher than another geometry on the same side of the energy maximum, so the barrier from this end point is underestimated.", "barrier_in_doubt": "Irregular forces or failed SCFs left it unclear whether the highest-energy image is a first-order saddle point."}, "run_times": ["a first look at one charge, with several r²SCAN relaxations side by side, in our DFT code (73 atoms): 464 s on 16 vCPUs (AMD EPYC).", "a stretch of the search, which is many r²SCAN relaxations and elastic bands, in our DFT code, 3 runs (73 to 244 atoms): 1,694 to 8,408 s each on 16 vCPUs (AMD EPYC).", "r²SCAN single point, in our DFT code, 4 runs (73 atoms): 16 to 50 s each on 16 vCPUs (AMD EPYC).", "r²SCAN single point, at the higher cutoff and on the finer mesh, in our DFT code, 2 runs (244 atoms): 125 to 196 s each on 16 vCPUs (AMD EPYC).", "relaxations in r²SCAN and then in HSE06, in our DFT code (73 atoms): 178 s on 16 vCPUs (AMD EPYC).", "elastic bands in r²SCAN and then in HSE06, with their ends' relaxations, in our DFT code (73 atoms): 855 s on 16 vCPUs (AMD EPYC).", "HSE06 single point, in our DFT code (73 atoms): 71 s on 16 vCPUs (AMD EPYC)."]}